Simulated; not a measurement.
{"formula": "Sc3In3UTe8", "space_group": "R-3m", "property": "relaxed structure and formation energy", "method": {"name": "r²SCAN+rVV10", "program": "dft", "known_error": "On compounds of Pa to Cm in our tests, with or without rVV10, it missed over 50 measured formation enthalpies by 0.07 to 0.08 eV per atom and 147 volumes by 2.2% on average. Its competing phases and elements may have used any of our builds. Put on one zero, their energies agreed within 0.13 meV per atom in nine of ten, but about one magnetic run in fifty ended in another state."}, "notes": ["A learned potential took the relaxation's first steps, and DFT finished it. No distortion of lower symmetry was looked for, except any that an order of spins or orbitals brings, so the crystal may be unstable against one.", "The values with spin–orbit coupling rest on a further run, with no atom moved and the spins started along c. All the others leave it out. With Pa to Cm we haven't tested the coupling's effect on the formation energy against measurement, and it can differ much between functionals and between programs.", "The hull is built from a list of measured and predicted phases of these elements, in the same method. Most of those were relaxed by a learned potential and then loosely by DFT, which in a few left the potential's cell as it was.", "In our tests the cohesive energies of 22 transition metals missed by 0.4 eV per atom on average, and a compound carries its elements' errors in proportion.", "In our tests the cohesive energies of Th to Cm missed by up to 1 eV per atom.", "The states at the Fermi level are averaged over about 0.1 eV.", "A label such as Te1 counts that element's sites, in the structure's order.", "Our list of phases has no other structure of this formula, so none was compared.", "A partly filled 5f shell has several states in r²SCAN, and a calculation can end in one that is up to 0.1 eV per atom above the lowest, with another gap and another ranking of the magnetic orders. In our tests, r²SCAN's volumes for metals with moments on uranium ran from 4% too small to 7% too large.", "The moments on uranium are the spins alone, without the orbital moment, which opposes the spin and is usually as large or larger. The real moments on uranium, and their order, may be quite different, and in many such metals they vanish.", "Uranium has no stable isotope, so this crystal is radioactive.", "DFT can miss strong correlation in the 5f bands of uranium, so the real states at the Fermi level may be quite different.", "r²SCAN+rVV10 can give a metal moments that are too large, or that the real one lacks, and can choose the wrong order."], "caution": "Some of these results are doubtful; see the notes after them.", "values": {"formation_energy_eV_per_atom": -0.972, "energy_above_hull_meV_per_atom": 54, "cohesive_energy_eV_per_atom": 4.08, "band_gap_eV": 0.0, "states_at_fermi_level_per_eV_per_atom": 0.24, "unenhanced_sommerfeld_coefficient_mJ_per_K2_per_mol_of_atoms": 0.57, "density_g_per_cm3": 6.03, "volume_Å3_per_atom": 31.94, "magnetic_order": "ferromagnetic", "kind_of_order_is_decided_in_this_method": false, "net_moment_μB_per_formula_unit": 2.36, "formation_energy_with_spin_orbit_eV_per_atom": -0.964, "band_gap_with_spin_orbit_eV": 0.0, "states_at_fermi_level_with_spin_orbit_per_eV_per_atom": 0.24, "dimensions_of_bonding": 3, "is_polar": false, "nearest_neighbours_Å": {"Sc–Te": 2.95, "U–Te": 3.09, "In–Te": 3.29}, "neighbours": {"Sc": "6 Te at 2.95 Å [ScTe₆ octahedron, angles 86 to 94°]", "In": "6 Te (4 at 3.29 and 2 at 3.30 Å) [InTe₆ octahedron, angles 80 to 100°]", "U": "6 Te at 3.09 Å [UTe₆ octahedron]", "Te1": "3 Sc at 2.95 Å and 3 In at 3.30 Å", "Te2": "2 Sc at 2.95 Å, 1 U at 3.09 Å and 2 In at 3.29 Å"}, "lowest_mixture_of_other_formulas": [{"formula": "Sc2Te3", "space_group": "Fddd", "share_of_atoms": 0.333, "formation_energy_eV_per_atom": -1.442, "structure_is_from": "the Materials Project"}, {"formula": "ScUTe3", "space_group": "Cmcm", "share_of_atoms": 0.333, "formation_energy_eV_per_atom": -1.284, "structure_is_by_analogy": true}, {"formula": "In4Te3", "space_group": "Pnnm", "share_of_atoms": 0.311, "formation_energy_eV_per_atom": -0.377, "structure_is_from": "the Materials Project"}, {"formula": "In", "share_of_atoms": 0.022}], "energy_above_that_mixture_meV_per_atom": 54}, "structure": {"cell": {"a": 8.438, "c": 23.307}, "sites": [["Sc", "9d", 0.5, 0, 0.5], ["In", "9e", 0.5, 0, 0], ["U", "3b", 0, 0, 0.5], ["Te", "6c", 0, 0, 0.2381], ["Te", "18h", 0.1588, 0.8412, 0.0921]], "relaxed_in": "r²SCAN+rVV10", "before_relaxation": {"source": "a calculated one from the Alexandria database", "space_group": "R-3m", "cell": {"a": 8.461, "c": 24.157}, "sites": [["Sc", "9d", 0.5, 0, 0.5], ["In", "9e", 0.5, 0, 0], ["U", "3b", 0, 0, 0.5], ["Te", "6c", 0, 0, 0.2362], ["Te", "18h", 0.1611, 0.8389, 0.0952]]}}, "notes_on_the_results": {"notes": ["Through its 6 Te, Sc shares edges with 4 Sc, 4 In and 2 U, and corners with 6 In. Through its 6 Te, In shares edges with 4 Sc, 4 In and 2 U, and corners with 6 Sc. Through its 6 Te, U shares edges with 6 Sc and 6 In.", "The formation energy is relative to hcp Sc (ferromagnetic in r²SCAN+rVV10, unlike the real metal; the moments lower that metal by about 40 meV per Sc atom), fcc In, α-U and trigonal Te.", "The magnetic order is undecided, since the states that were compared may fill their orbitals differently."]}, "run_times": {"relaxation_and_ground_state": ["The learned potential PET-OMat, first guess at the structure, which DFT may not use (15 atoms): 6 s on 4 vCPUs (AMD EPYC).", "r²SCAN+rVV10 single point (15 atoms, 25 k-points, spin-polarised): 2.2 min on 4 vCPUs (Intel Xeon).", "r²SCAN+rVV10 single point, 14 runs (spin-polarised, light settings): from 30 s (15 atoms, 100 k-points) to 10 min (30 atoms, 60 k-points) on 16 vCPUs (Intel Xeon), summing to 45 min.", "r²SCAN+rVV10 single point, 2 runs (30 atoms, spin-polarised): 14 min (60 k-points, light settings) and 19 min (98 k-points) on 32 vCPUs (Intel Xeon).", "r²SCAN+rVV10 relaxation, 6 runs (spin-polarised): from 83 s (15 atoms, 6×6×6 k-mesh, 2 steps) to 40 min (30 atoms, 108 k-points, 4 steps) on 16 vCPUs, summing to 88 min.", "r²SCAN+rVV10 single point (15 atoms, 100 k-points, light settings): 16 s on 4 vCPUs (Intel Xeon).", "r²SCAN+rVV10 single point (30 atoms, 64 k-points, spin-polarised, light settings): 6.7 min on 16 vCPUs (Intel Xeon).", "r²SCAN+rVV10 single point, with its SCF unconverged (30 atoms, 98 k-points, spin-polarised): 24 min on 16 vCPUs (Intel Xeon).", "r²SCAN+rVV10 single point with band energies (15 atoms, 192 k-points, bands at 139 k-points, spin-polarised): 7.0 min on 32 vCPUs (AMD EPYC).", "r²SCAN+rVV10 single point with density of states (15 atoms, 48 k-points, 384-point k-mesh for the density of states, spin-polarised): 7.8 min on 16 vCPUs (Intel Xeon).", "r²SCAN+rVV10+SOC single point with density of states (15 atoms, 48 k-points, 384-point k-mesh for the density of states): 25 min on 16 vCPUs (AMD EPYC).", "Together these used 74 vCPU-hours."]}}